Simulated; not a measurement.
{"formula": "Sr2Au3Ga4Bi", "space_group": "P-4m2", "property": "Bader charges", "method": {"name": "r²SCAN, with Bader's analysis of the density", "program": "our DFT code", "known_error": "In our tests on over 100 crystals, our DFT code's and VASP's mean charges of an element differed by 0.01 e in the median, and by about 0.3 e at most, in perchlorates, where our DFT code's match a calculation with all the electrons."}, "notes": ["Sites are numbered by element in the order of the structure's list, and are given only where an element's atoms differ by 0.05 e or more.", "A Bader charge is not an oxidation state: in a salt it's usually smaller, and in an alloy it also counts how the atoms share the space.", "Our own script averages the atoms' charges, and gives any maximum of the density on a bond between two like atoms of a non-metal or metalloid to those atoms.", "Electrons between the atoms, as in an electride, count as an atom's unless the density has a maximum there.", "The values leave out spin–orbit coupling."], "structure": {"cell": {"a": 4.546, "c": 11.048}, "sites": [["Sr", "2g", 0, 0.5, 0.2624], ["Au", "1a", 0, 0, 0], ["Au", "2g", 0, 0.5, 0.6191], ["Ga", "1c", 0.5, 0.5, 0.5], ["Ga", "1d", 0, 0, 0.5], ["Ga", "2g", 0, 0.5, 0.8474], ["Bi", "1b", 0.5, 0.5, 0]], "relaxed_in": "r²SCAN", "starting_structure": "a calculated one from the Alexandria database"}, "values": {"mean_charges_e": {"Sr": 1.43, "Au": -1.17, "Ga": 0.2, "Bi": -0.17}, "charges_of_unlike_sites_e": {"Au1": -0.95, "Au2": -1.27, "Ga1": 0.33, "Ga2": 0.33, "Ga3": 0.08}, "mean_basin_volumes_Å3": {"Sr": 19.7, "Au": 28.5, "Ga": 18.6, "Bi": 29.0}}, "ground_state": {"method": "r²SCAN", "program": "our DFT code", "energy_above_hull_meV_per_atom": 47, "magnetic_order": "none"}, "run_times": {"this_property": ["Our DFT code, r²SCAN single point with Bader charges (10 atoms, 384 k-points): 42 s on 4 vCPUs (AMD EPYC)."]}}